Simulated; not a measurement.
{"property": "core-level binding energies and their shifts (XPS)", "surface": "amorphous SiO₂ with 2.1 OSiMe₃ and 2.1 OH per nm²", "species": "Hf(OMe)4 (tetramethoxohafnium), after a reaction on the surface. It has become C4H13HfO4 (with H from the slab, bonded to the surface's O). Within the slab 1 O–H bond opened.", "structure_from": "r²SCAN+rVV10 in our DFT code relaxed it, after a search with a learned potential. That search was for the whole adsorbate and met this product on the way, so other products may lie lower, and the barrier to it wasn't calculated. In that functional it lies at -1.61 eV from the clean slab and the free adsorbate.", "series": ["Core levels of the products of the adsorption of compounds of Hf on amorphous SiO₂ with 2.1 OSiMe₃ and 2.1 OH per nm², changing the ligands", "Core levels of the products of the adsorption of Hf(OMe)4 on amorphous SiO₂, changing how the surface is ended"], "slab": "The slab was cut from a glass that the learned potential PET-MAD-S 1.6 quenched from the melt, and that r²SCAN+rVV10 relaxed to zero stress. Its lower part is held, and the cut bonds there are capped with H or OH. That potential chose which silanols to condense, and annealed the top, and r²SCAN+rVV10 then chose among several forms. SiMe₃ took the place of H in half of the silanols. Here its cell has 64 O, 32 Si, 48 H, 13 C and Hf in all, on 1.45 nm², which makes 0.69 of the added species per nm². This is one patch of 1.5 nm² of one glass, whose sites differ from each other and from other patches'. It has strained small rings, and hollows about 5 Å deep. The clean face is metastable, as a rearranged form of a slab of 137 atoms lies about 0.1 eV lower in r²SCAN+rVV10.", "definition": "A binding energy is the energy that takes one electron out of that atom's core shell, with the other electrons relaxed and the nuclei held, as in the main line of an X-ray photoelectron spectrum (XPS). It counts from the clean face's vacuum level, with the substrate's own lines held where they are on the clean face, as spectra are aligned in practice. A measured spectrum counts from the sample's Fermi level, and so lies several eV lower, so it's the distances between the lines here, the substrate's included, that compare with one. A shift is this line less the other, so that a positive one is a higher binding energy. Its initial-state part is the change in the depth of the shell's Kohn–Sham level without a hole, and its final-state part is the rest, which is negative where the hole is better screened. Satellites, multiplets and vibrations are left out.", "method": "Plane-wave PAW DFT in VASP 6.6.1, in r²SCAN, HSE06 and PBEsol, all on that one structure, with a cutoff of 450 eV, real-space projectors, Gaussian smearing of 0.05 eV, the Γ point, and the Coulomb kernel cut off across the vacuum. The PAW files are O, Si_GW, H, C and Hf_sv_GW. Each energy is the difference of two self-consistent total energies, with and without the hole (ΔSCF). The hole is spherical and has no spin, and the rest of the core is frozen. The runs have no spin. The electron leaves the slab. Our own classical correction turns the thin slab, with a hole in every cell, into a thick solid with one hole. It treats the hole as a charge in a layered dielectric (after Komsa and Pasquarello, Phys. Rev. Lett. 110, 095505, 2013), whose permittivity is the slab's own answer to a field in r²SCAN. With a hole the bands' fillings are held, with few or no empty bands, so VASP's warnings of too few bands and of their order are expected. The energy is minimised until a step gains under 3 meV, or for at most 16 steps (twice, if those still gain over 30), in PBEsol from the ground state's orbitals, and then in each other functional from the last one's. That aims at the state which grows out of the ground state, though where the hole pulls an empty level down, electrons can drift into it. Charges are Bader's, from critic2, and count the hole's own. They're only a rough guide to a shift, since a hole makes its atom's basin swell, and the border between two atoms of one element moves easily. So a species' gain of Bader electrons overstates what the hole draws from the slab, most of all where its atom is bonded to the surface. A bond here is a distance within about 0.4 Å of the sum of two covalent radii.", "scale": "The calculation gives only differences, so each functional is made to match one measured line of each element, which no shift depends on: Hf 4f7/2 at 14.2 eV from the Fermi level in hafnium (as given by the X-Ray Data Booklet), with HSE06 made to match r²SCAN on HfCl4 gas instead; O 1s at 539.9 eV in H2O gas (as given by Ozaki et al., 2016); C 1s at 290.84 eV in CH4 gas (as given by Wang and Chong, 2025); Si 2p3/2 at 107.1 eV in SiH4 gas (our estimate from the 107.3 eV that Ozaki et al., 2016 give for Si 2p, which we take for the doublet's centre). ", "known_errors": "Our lab check was on OH, water and small molecules on oxides, half of them on TiO₂. r²SCAN missed 14 measured shifts between two lines of one element in one sample by 0.30 eV on average, or 11% of their mean size (HSE06 by 0.31 eV and PBEsol by 0.29 eV), and by 1.1 at most, and had the right sign in 14 of the 14 of 0.2 eV or more. It missed 4 distances between lines of unlike elements by 0.34 eV on average, or 0.16% (HSE06 by 0.26 eV and PBEsol by 0.53 eV), and by 0.5 at most. That met our own marks. It had no case like this one, with such a species on this sort of substrate, so these values' errors may be larger. A transition metal's own line in a compound is less sure: r²SCAN missed 6 measured shifts of Ti, Cr, Fe and Co between gases by 0.45 eV on average, or 18% (HSE06 by 0.30 eV). The scale of Hf is set in a metallic crystal, and carries over to other materials less well. On such scales r²SCAN's binding energies of gases were off from measurements by -0.1 to +0.1 eV for Sn, -1.2 to -0.3 eV for Ti, -1.1 to -0.3 eV for Cr, +0.3 to +0.4 eV for Fe and +0.2 to +0.9 eV for Co (at most 0.3%), and no other element was tested. A distance between such a line and another element's has that error too, and shifts between like compounds should be surer. On the molecules by which we chose the PAW files, r²SCAN's shifts differed on average from those of all-electron PySCF, whose whole core relaxes, by 0.04 eV for Hf (2%; 3 molecules; 0.25 eV in the final-state part alone), 0.03 eV for O (2%; 8 molecules; 0.05 eV in the final-state part alone), 0.05 eV for C (1%; 10 molecules; 0.03 eV in the final-state part alone) and 0.18 eV for Si (7%; 6 molecules; 0.11 eV in the final-state part alone). In tests on a few insulators and semiconductors, a line moved by 0.03 eV on average and 0.16 at most with the holes twice as far apart, at the same coverage (21 holes, in PBEsol); by 0.03 eV on average and 0.10 at most with a thicker slab (9 holes, in PBEsol); by 0.01 eV on average and 0.08 at most with a finer k-mesh (15 holes, in PBEsol); by 0.03 eV on average and 0.13 at most with a cutoff of 600 eV and exact projectors (9 holes, in r²SCAN). Between our thin slabs of one compound, the distance of the substrate's own lines from each other varies by up to about 0.4 eV (0.7 in SrTiO₃). No shift of a surface species from a free molecule was checked against measurements, and such a one also has the error of the face's vacuum level. The lines are for this coverage, and include the field of the species in the other cells. In three PBEsol tests outside metals, a quarter of the coverage moved a line by 0.14 to 0.37 eV, or 14 to 27% of the species' change to the vacuum level. A line also depends on its structure: bonds 0.02 Å shorter moved one molecule's Hf 4f by 0.22 eV.", "substrate": {"about": "Its own lines are of a hole on one atom near the clean slab's middle, which is only 7 Å under its outermost atoms, moved by their initial-state shifts to the mean of that element's atoms there.", "binding_energy_eV": {"Si 2p3/2": {"r²SCAN": 108.38, "HSE06": 108.42, "PBEsol": 108.13}, "O 1s": {"r²SCAN": 537.58, "HSE06": 537.54, "PBEsol": 537.54}}, "standard_deviation_of_those_atoms'_levels_in_r²SCAN_eV": {"Si": 0.18, "O": 0.16}, "electronic_permittivity_in_the_slab's_middle_in_r²SCAN": 2.3, "change_of_the_vacuum_level_from_the_clean_face's_in_r²SCAN_eV": -0.04}, "lines": [{"line": "Hf 4f7/2", "atom": "Hf1", "which_is": "Hf in C4H13HfO4, bonded to 4 O, and to 2 O of the surface", "atoms_like_it_with_itself": 1, "bond_lengths_ang": {"O": [1.93, 1.94, 1.97, 2.37], "surface O": [2.08, 2.43]}, "height_over_the_clean_face's_outermost_heavy_atom_ang": -1.9, "binding_energy_eV": {"r²SCAN": 20.79, "HSE06": 20.8, "PBEsol": 20.42}, "shifts": [{"from": "free Hf(OMe)4's Hf bonded to 4 O", "eV": {"r²SCAN": -0.74, "HSE06": -0.75, "PBEsol": -0.78}, "initial-state_part_in_r²SCAN_eV": 0.08, "final-state_part_in_r²SCAN_eV": -0.82}], "in_r²SCAN": {"bader_charge_without_and_with_the_hole_e": [2.62, 2.78], "species'_gain_of_bader_electrons_with_the_hole": 0.23, "correction_for_the_hole's_images_already_included_eV": 2.41}}, {"line": "O 1s", "atom": "O2", "which_is": "O in C4H13HfO4, bonded to H, C and Hf", "atoms_like_it_with_itself": 1, "bond_lengths_ang": {"H": [0.97], "C": [1.44], "Hf": [2.37]}, "height_over_the_clean_face's_outermost_heavy_atom_ang": -2.6, "binding_energy_eV": {"r²SCAN": 538.46, "HSE06": 538.46, "PBEsol": 538.41}, "shifts": [{"from": "the substrate's own line", "eV": {"r²SCAN": 0.88, "HSE06": 0.92, "PBEsol": 0.86}, "initial-state_part_in_r²SCAN_eV": 0.59, "final-state_part_in_r²SCAN_eV": 0.29}, {"from": "free Hf(OMe)4's O bonded to C and Hf", "eV": {"r²SCAN": 1.58, "HSE06": 1.59, "PBEsol": 1.4}, "initial-state_part_in_r²SCAN_eV": 1.68, "final-state_part_in_r²SCAN_eV": -0.1}], "in_r²SCAN": {"bader_charge_without_and_with_the_hole_e": [-1.22, -0.77], "species'_gain_of_bader_electrons_with_the_hole": 0.1, "correction_for_the_hole's_images_already_included_eV": 2.36}}, {"line": "C 1s", "atom": "C3", "which_is": "C in C4H13HfO4, bonded to 3 H and O", "atoms_like_it_with_itself": 3, "bond_lengths_ang": {"H": [1.09, 1.1, 1.1], "O": [1.4]}, "height_over_the_clean_face's_outermost_heavy_atom_ang": -1.5, "binding_energy_eV": {"r²SCAN": 290.63, "HSE06": 290.63, "PBEsol": 290.54}, "shifts": [{"from": "free Hf(OMe)4's C bonded to 3 H and O", "eV": {"r²SCAN": -1.34, "HSE06": -1.37, "PBEsol": -1.39}, "initial-state_part_in_r²SCAN_eV": -0.34, "final-state_part_in_r²SCAN_eV": -1.0}], "in_r²SCAN": {"bader_charge_without_and_with_the_hole_e": [0.59, -0.53], "species'_gain_of_bader_electrons_with_the_hole": 0.1, "range_of_the_like_atoms'_initial-state_shifts_from_this_one_eV": [-0.05, 0.16], "correction_for_the_hole's_images_already_included_eV": 2.4}}, {"line": "C 1s", "atom": "C4", "which_is": "C in C4H13HfO4, bonded to 3 H and O", "atoms_like_it_with_itself": 1, "bond_lengths_ang": {"H": [1.09, 1.09, 1.09], "O": [1.44]}, "height_over_the_clean_face's_outermost_heavy_atom_ang": -1.7, "binding_energy_eV": {"r²SCAN": 291.55, "HSE06": 291.59, "PBEsol": 291.42}, "shifts": [{"from": "free Hf(OMe)4's C bonded to 3 H and O", "eV": {"r²SCAN": -0.43, "HSE06": -0.42, "PBEsol": -0.52}, "initial-state_part_in_r²SCAN_eV": 0.42, "final-state_part_in_r²SCAN_eV": -0.85}], "in_r²SCAN": {"bader_charge_without_and_with_the_hole_e": [0.45, -0.61], "species'_gain_of_bader_electrons_with_the_hole": 0.09, "correction_for_the_hole's_images_already_included_eV": 2.38}}, {"line": "O 1s", "atom": "O5", "which_is": "O in C4H13HfO4, bonded to C and Hf", "atoms_like_it_with_itself": 3, "bond_lengths_ang": {"C": [1.4], "Hf": [1.93]}, "height_over_the_clean_face's_outermost_heavy_atom_ang": -1.6, "binding_energy_eV": {"r²SCAN": 535.7, "HSE06": 535.65, "PBEsol": 535.8}, "shifts": [{"from": "the substrate's own line", "eV": {"r²SCAN": -1.88, "HSE06": -1.89, "PBEsol": -1.74}, "initial-state_part_in_r²SCAN_eV": -1.39, "final-state_part_in_r²SCAN_eV": -0.49}, {"from": "free Hf(OMe)4's O bonded to C and Hf", "eV": {"r²SCAN": -1.18, "HSE06": -1.22, "PBEsol": -1.2}, "initial-state_part_in_r²SCAN_eV": -0.3, "final-state_part_in_r²SCAN_eV": -0.88}], "in_r²SCAN": {"bader_charge_without_and_with_the_hole_e": [-1.22, -0.7], "species'_gain_of_bader_electrons_with_the_hole": 0.12, "range_of_the_like_atoms'_initial-state_shifts_from_this_one_eV": [-0.32, 0.08], "correction_for_the_hole's_images_already_included_eV": 2.4}}, {"line": "O 1s", "atom": "O6", "which_is": "surface O bonded to H and Si, and to Hf of the species", "atoms_like_it_with_itself": 1, "bond_lengths_ang": {"H": [0.97], "Si": [1.65], "species Hf": [2.43]}, "hydrogen_bonds": ["donated to O, 2.07 Å from the H"], "height_over_the_clean_face's_outermost_heavy_atom_ang": -3.8, "binding_energy_eV": {"r²SCAN": 538.42, "HSE06": 538.41, "PBEsol": 538.29}, "shifts": [{"from": "the substrate's own line", "eV": {"r²SCAN": 0.84, "HSE06": 0.87, "PBEsol": 0.74}, "initial-state_part_in_r²SCAN_eV": 0.69, "final-state_part_in_r²SCAN_eV": 0.15}], "in_r²SCAN": {"bader_charge_without_and_with_the_hole_e": [-1.47, -0.88], "correction_for_the_hole's_images_already_included_eV": 2.31}}, {"line": "O 1s", "atom": "O7", "which_is": "surface O bonded to Si, and to Hf of the species", "atoms_like_it_with_itself": 1, "bond_lengths_ang": {"Si": [1.59], "species Hf": [2.08]}, "height_over_the_clean_face's_outermost_heavy_atom_ang": -3.2, "binding_energy_eV": {"r²SCAN": 535.42, "HSE06": 535.39, "PBEsol": 535.47}, "shifts": [{"from": "the substrate's own line", "eV": {"r²SCAN": -2.16, "HSE06": -2.15, "PBEsol": -2.08}, "initial-state_part_in_r²SCAN_eV": -1.65, "final-state_part_in_r²SCAN_eV": -0.51}], "in_r²SCAN": {"bader_charge_without_and_with_the_hole_e": [-1.52, -0.86], "correction_for_the_hole's_images_already_included_eV": 2.34}}], "agreement_of_the_functionals": {"shifts_whose_sign_they_agree_on": 9, "shifts_whose_sign_they_disagree_on": 0, "their_mean_span": "0.09 eV, or 8% of the shifts' mean size"}, "clean_face's_top_atoms'_binding_energies_in_r²SCAN_eV": ["C bonded to 3 H and Si, 0.3 Å deep: 289.12", "O bonded to H and Si, 3.2 Å deep: 537.10", "O bonded to H and Si, 3.8 Å deep: 538.13", "O bonded to 2 Si, 4.9 Å deep: 537.47"], "structure": {"about": "In Å, with z along the outward normal. The atoms with lines are numbered, and the rest of the species and the slab's nearest atoms follow.", "cell_ang": [[12.048, 0.0, 0.0], [-0.184, 12.041, 0.0], [0.0, 0.0, 25.0]], "atoms": ["Hf1 0.00 0.00 0.00", "O2 -2.12 -0.76 -0.72", "C3 2.69 1.64 0.33", "C4 -3.24 -0.99 0.15", "O5 1.83 0.54 0.25", "O6 0.06 1.46 -1.94", "O7 0.21 -1.61 -1.31", "H -1.83 -1.58 -1.13", "H 3.50 1.55 -0.41", "H 2.15 2.58 0.14", "H 3.15 1.71 1.32", "H -2.92 -1.54 1.04", "H -3.64 -0.02 0.42", "H -4.01 -1.56 -0.39", "C -1.93 1.89 1.55", "O -0.98 1.62 0.56", "H -2.16 1.00 2.15", "H -2.86 2.26 1.10", "H -1.56 2.66 2.24", "C 0.29 -1.09 2.94", "O -0.24 -0.98 1.65", "H -0.26 -0.46 3.64", "H 0.22 -2.13 3.29", "H 1.35 -0.80 2.96", "H 0.69 1.24 -2.65", "Si 1.35 -2.44 -2.05", "Si -1.07 2.58 -2.35", "H -1.59 -3.68 -1.77", "H -1.80 4.69 1.38", "H 3.61 -0.62 1.16", "H -0.35 -3.25 1.10", "H -4.99 3.34 1.26", "H -3.11 -3.88 -0.87", "O 2.74 -1.59 -2.00", "H 3.90 4.14 1.98", "H -2.83 4.64 -0.05", "O -1.14 2.66 -4.00", "O 0.96 -2.66 -3.64", "O -2.50 2.13 -1.80", "H -6.17 2.23 0.57", "H -4.92 2.94 -0.45", "H -5.17 -3.25 1.35", "O 3.33 2.61 -2.92", "O -4.75 0.91 -1.89", "O 1.74 -3.87 -1.42", "H 2.05 -3.01 1.45", "O 4.13 4.15 -0.99", "O -0.85 4.05 -1.77"]}, "run_times": ["the ground state of a slab in VASP, in PBEsol and then r²SCAN and then HSE06, with its answer to a field (158 atoms): 1,349 s on 16 vCPUs (Intel Xeon).", "a core hole of a slab in VASP, in PBEsol and then r²SCAN and then HSE06, 7 runs (158 atoms): 858 to 1,316 s each on 16 vCPUs (AMD EPYC, Intel Xeon)."]}